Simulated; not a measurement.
{"property": "how strain changes a hop's barrier", "host": "zinc-blende AlAs", "formula": "AlAs", "defect": "an interstitial Ca", "symbol": "Ca_i", "method": "Plane-wave PAW DFT, in a supercell of 256 sites with one k-point away from Γ, Gaussian smearing of 0.01 eV and no symmetry, at 0 K and without vibrations, dispersion or spin–orbit coupling. The starts are the lowest form and the highest saddle of the lowest path for long-range travel that a search with elastic bands had found in r²SCAN, without strain and with an older build. r²SCAN relaxed the atoms to 0.005 eV/Å without strain, and to 0.01 at each strain of the series. The saddle, to twice those forces, came from a minimum-mode search that tested its curvature and order once but not its ends, and was mostly followed by relaxations across that mode and our own Newton steps along it. HSE06 and PBEsol each moved the atoms again, without strain. Each method has its own lattice and elastic constants, and its cutoff's middle is 450 eV in r²SCAN, 390 eV in HSE06 and 390 eV in PBEsol. Each relaxed cell was searched for lower electronic states. A strained one starts from the unstrained structure and magnetic order, so another form may come lower under strain. Dipoles come from the stress less the perfect supercell's, averaged over the defect's own symmetry. Charged formation energies have Kumagai and Oba's correction, with r²SCAN's static permittivity and its slope in the strain. Their dipoles take the band edge's own slope, in place of the program's estimated offset. A barrier is a plain difference of energies.", "known_error": "This kind missed its check against measurements. The main methods missed five measured migration volumes, all small, by 93% of their mean size on average. Only one was in a host with a gap, germanium, where r²SCAN has the right sign but over twice the size. No saddle's anisotropy was checked. A migration volume can depend on the supercell's size, mostly in oxides and Ge. In r²SCAN a larger supercell changed 13 of 77 migration volumes by over 10% and 0.5 Å³, with a median of 19% among those. Ten of them were among the 32 in oxides, and two among the five in Ge.", "definitions": "Strain and stress are positive in tension. The conventional cell's a lies along x and its b in the plane of x and y, and tensors are listed as xx, yy, zz, yz, xz and xy. The elastic dipole is minus the formation energy's slope in the strain, with the atoms' chemical potentials fixed. The relaxation volume is that energy's slope in the pressure, where 1 Å³ is 6.24 meV/GPa. It's the crystal's change of volume at a fixed number of sites. An atom's listed neighbours are only its nearest, and may leave out bonds that are over about a tenth longer. A charged defect's values depend on where its electrons go, and have the Fermi level tied to the valence band's top unless they name the conduction band. Where a strain splits either edge, dipoles and slopes take its mean. The barrier is the saddle's energy over the lowest form's, which needn't lie beside it, and leaves out the defect's formation. The migration dipole is the saddle's less the mean over the lowest form's orientations, and a positive migration volume means that pressure raises the barrier. Under biaxial strain the crystal is a film on the named plane with a free face, and under uniaxial stress a bar along the named direction with free sides, both by linear elasticity. Slopes are for the printed orientation under each equivalent plane or direction. The series takes at each sign the one that lowers the energy most, as if the defect could turn, and does so for the form and the saddle separately, so it gives the easiest copy of this hop, which needn't be enough for long-range travel. The barrier's slopes hold only while a strain splits the lowest form's orientations by less than kT.", "notes": ["This charge needn't be the stable one at a given Fermi level."], "host_crystal": {"space_group": "F-43m", "a_b_c_Å": {"r²SCAN": [5.679, 5.679, 5.679], "HSE06": [5.683, 5.683, 5.683], "PBEsol": [5.674, 5.674, 5.674]}, "volume_per_atom_Å3": {"r²SCAN": 22.89, "HSE06": 22.94, "PBEsol": 22.84}, "bulk_modulus_GPa": {"r²SCAN": 76, "HSE06": 76, "PBEsol": 72}, "elastic_constants_in_r²SCAN_GPa": {"C11": 116, "C12": 55, "C44": 58}, "band_gap_eV": {"r²SCAN": 1.81, "HSE06": 2.09, "PBEsol": 1.34}, "gap_under_pressure_meV_per_GPa": {"r²SCAN": -19.6, "HSE06": -21.4, "PBEsol": -23.3}}, "lowest_form": {"charge": 2, "net_spin_μB": 0, "structure_in_r²SCAN": {"point_group_within_0.04_Å": "-43m", "in_words": "One Ca lies between the sites, with 4 Al at 2.77 Å and 6 As at 2.87 Å. The host's other largest moves are Al by 0.31 Å, Al by 0.31 Å, Al by 0.31 Å and Al by 0.31 Å.", "nearest_atoms_Å": ["Ca 0.00 0.00 0.00", "Al 1.60 -1.60 1.60", "Al -1.60 1.60 1.60", "Al -1.60 -1.60 -1.60", "Al 1.60 1.60 -1.60", "As -2.87 0.00 0.00", "As 0.00 -2.87 0.00", "As 2.87 0.00 0.00", "As 0.00 2.87 0.00", "As 0.00 0.00 2.87", "As 0.00 0.00 -2.87"]}, "Bader_charges_and_volumes_in_r²SCAN": "Ca +1.28 e and 11.9 Å³; the perfect host's Al +2.11 e and 7.2 Å³; the perfect host's As -2.11 e and 38.6 Å³", "elastic_dipole_eV": {"r²SCAN": [10.9, 10.9, 10.9, 0.0, 0.0, 0.0], "HSE06": [10.7, 10.7, 10.7, 0.0, 0.0, 0.0], "PBEsol": [9.9, 9.9, 9.9, 0.0, 0.0, 0.0]}, "relaxation_volume_Å3": {"r²SCAN": 23.2, "HSE06": 22.7, "PBEsol": 22.1}, "relaxation_volume_with_the_Fermi_level_at_the_conduction_band_Å3": {"r²SCAN": 16.9, "HSE06": 15.8, "PBEsol": 14.6}}, "saddle": {"charge": 2, "net_spin_μB": 0, "structure_in_r²SCAN": {"point_group_within_0.04_Å": "3m", "in_words": "One Ca lies between the sites, with 3 As at 2.60 Å and 3 Al at 2.77 Å. The host's other largest moves are Al by 0.40 Å, Al by 0.40 Å and Al by 0.40 Å.", "nearest_atoms_Å": ["Ca 0.00 0.00 0.00", "As 0.86 0.86 2.29", "As 0.86 -2.29 -0.86", "As -2.29 0.86 -0.86", "Al -0.81 -0.81 -2.52", "Al 2.52 -0.81 0.81", "Al -0.81 2.52 0.81"]}, "Bader_charges_and_volumes_in_r²SCAN": "Ca +1.26 e and 12.7 Å³", "elastic_dipole_eV": {"r²SCAN": [14.3, 14.3, 14.3, 4.7, 4.7, -4.7], "HSE06": [13.9, 13.9, 13.9, 4.6, 4.6, -4.6], "PBEsol": [12.9, 12.9, 12.9, 4.2, 4.2, -4.2]}, "relaxation_volume_Å3": {"r²SCAN": 30.3, "HSE06": 29.6, "PBEsol": 28.7}, "relaxation_volume_with_the_Fermi_level_at_the_conduction_band_Å3": {"r²SCAN": 24.0, "HSE06": 22.7, "PBEsol": 21.2}}, "hop": {"largest_moves_between_its_ends": "Ca by (-1.4, -1.4, 1.4) Å", "barrier_eV": {"r²SCAN": 1.5, "HSE06": 1.51, "PBEsol": 1.4}, "migration_dipole_eV": {"r²SCAN": [3.3, 3.3, 3.3, 4.7, 4.7, -4.7], "HSE06": [3.3, 3.3, 3.3, 4.6, 4.6, -4.6], "PBEsol": [3.0, 3.0, 3.0, 4.2, 4.2, -4.2]}, "migration_volume_Å3": {"r²SCAN": 7.1, "HSE06": 6.9, "PBEsol": 6.6}, "slopes_of_the_barrier": {"meV_per_%_of_biaxial_strain": {"(0 0 1), (0 1 0), (1 0 0)": {"r²SCAN": -35, "HSE06": -34, "PBEsol": -30}}, "meV_per_%_of_strain_under_uniaxial_stress": {"[1 1 0], [1 0 -1], [0 1 -1]": {"r²SCAN": 31, "HSE06": 30, "PBEsol": 29}, "[1 -1 0], [0 1 1], [1 0 1]": {"r²SCAN": -65, "HSE06": -64, "PBEsol": -58}}}, "classical_rates_with_an_assumed_prefactor_of_1e13_per_s": {"at_400_°C": {"log10_of_hops_per_s": {"r²SCAN": 1.8, "HSE06": 1.7, "PBEsol": 2.5}, "factor_at_1_GPa_of_pressure": {"r²SCAN": 0.47, "HSE06": 0.48, "PBEsol": 0.49}, "range_of_the_methods_in_decades": 0.8}}}, "agreement_of_the_methods": "Each of the defect's volumes and slopes has 3 methods. Of the 8 that aren't close to zero, they agree on every sign, and their range is a median 9% of the largest size.", "series_in_r²SCAN": {"hydrostatic_pressure": {"volume_change_%": [-1.5, 0.0, 1.5], "pressure_GPa": [1.17, 0.0, -1.1], "lowest_form": {"mean_distance_from_Ca_to_its_4_nearest_Al_Å": [2.755, 2.768, 2.78]}, "saddle": {"mean_distance_from_Ca_to_its_3_nearest_As_Å": [2.588, 2.598, 2.608]}, "barrier_eV": [1.551, 1.501, 1.451]}, "biaxial_strain_on_(0 0 1)_unless_another_is_named": {"strain_%": [-2.0, -1.0, 0.0, 1.0, 2.0], "stress_GPa": [-2.55, -1.23, 0.0, 1.15, 2.24], "volume_change_per_unit_strain": 1.05, "lowest_form": {"mean_distance_from_Ca_to_its_4_nearest_Al_Å": [2.751, 2.759, 2.768, 2.777, 2.786]}, "saddle": {"mean_distance_from_Ca_to_its_3_nearest_As_Å": [2.584, 2.591, 2.598, 2.605, 2.612]}, "barrier_eV": [1.558, 1.533, 1.501, 1.463, 1.419]}, "uniaxial_stress_along_[1 1 0]_unless_another_is_named": {"strain_%": [-1.0, 0.0, 1.0], "stress_GPa": [-1.2, 0.0, 1.15], "volume_change_per_unit_strain": 0.52, "lowest_form": {"mean_distance_from_Ca_to_its_4_nearest_Al_Å": [2.764, 2.768, 2.772]}, "saddle": {"direction": ["[1 1 0]", null, "[1 -1 0]"], "mean_distance_from_Ca_to_its_3_nearest_As_Å": [2.597, 2.598, 2.604]}, "barrier_eV": [1.469, 1.501, 1.436]}}, "run_times": ["r²SCAN relaxation and search for lower states of the perfect supercell, in the DFT code (256 atoms): 180 s on 32 vCPUs (AMD EPYC).", "r²SCAN relaxation and search for lower states, in the DFT code (257 atoms): 290 s on 32 vCPUs (AMD EPYC 9755).", "r²SCAN relaxations and searches for lower states under strain of the perfect supercell, in the DFT code, 4 runs (256 atoms): 453 to 918 s each on 32 vCPUs (AMD EPYC).", "r²SCAN relaxations and searches for lower states under strain, in the DFT code (257 atoms): 2,278 s on 32 vCPUs (AMD EPYC 9755).", "r²SCAN saddle search and search for lower states, in the DFT code (257 atoms): 1,280 s on 32 vCPUs (AMD EPYC 9755).", "r²SCAN saddle searches and searches for lower states under strain, in the DFT code (257 atoms): 2,434 s on 32 vCPUs (Intel Xeon 6975P-C).", "HSE06 relaxation and search for lower states of the perfect supercell, in the DFT code (256 atoms): 62 s on one H200.", "HSE06 relaxation and search for lower states, in the DFT code (257 atoms): 63 s on one H100.", "HSE06 saddle search and search for lower states, in the DFT code (257 atoms): 62 s on one H100.", "PBEsol relaxation and search for lower states of the perfect supercell, in the DFT code (256 atoms): 256 s on 16 vCPUs (AMD EPYC).", "PBEsol relaxation and search for lower states, in the DFT code (257 atoms): 341 s on 16 vCPUs (Intel Xeon 6975P-C).", "PBEsol saddle search and search for lower states, in the DFT code (257 atoms): 383 s on 16 vCPUs (AMD EPYC 9755)."]}